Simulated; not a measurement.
{"formula": "CaMnCoGe2", "space_group": "I-4m2", "property": "phonon-limited electrical resistivity", "method": {"name": "Harmonic phonons and their coupling to each spin's electrons by linear response in PBEsol, without spin–orbit coupling, and then the Boltzmann equation with the spins held in the ground state's order, whose result our own script scales to the converged plasma energies", "program": "dft", "known_error": "It leaves out magnons and disorder of the spins, and in our tests it gave 0.24 to 0.79 times the measured resistivities of seven magnets that are ordered at 300 K, and Fe's current a polarisation of 21%, against 77% measured in a film (arXiv:2412.20531)."}, "notes": ["The mesh of phonons stands for a supercell 11 Å wide.", "The resistivity that is given without an axis is the inverse of the conductivity's mean over directions, any mean free path is a mean too, and each plasma energy a root mean square.", "Magnons and disorder of the spins are left out. They add to the resistivity and mix the two spins' currents, the more so the nearer the ordering temperature is, which isn't calculated here.", "A magnet's phonons are interpolated plainly, with no correction from the mesh for the Fermi surface, which can put λ a fifth or more off.", "These numbers are for spins that are held in order, which can itself make directions differ. If the real crystal orders only below 300 K, or not at all, then at 300 K its current isn't polarised, and any disordered moments may scatter more than the phonons do.", "It's in PBEsol since we don't run r²SCAN's linear response on magnets.", "The remaining notes are on the crystal's structure and ground state.", "r²SCAN puts the magnetic metals Cr, Fe and Co too low in energy beside many of their compounds, so one that has been made can seem unstable, most of all where that element is among its competing phases.", "r²SCAN can give a metal moments that are too large, or that the real one lacks, and can choose the wrong order."], "caution": "Some of these results are doubtful; see the notes after them.", "structure": {"cell": {"a": 4.064, "c": 10.492}, "sites": [["Ca", "2a", 0, 0, 0], ["Mn", "2c", 0, 0.5, 0.25], ["Co", "2d", 0, 0.5, 0.75], ["Ge", "4e", 0, 0, 0.376]], "relaxed_in": "r²SCAN", "starting_structure": "a calculated one from the Alexandria database"}, "values": {"resistivity_300K_microohm_cm": 27, "resistivity_by_axis_300K_microohm_cm": {"a": 30, "c": 23}, "current_weighted_mean_free_path_300K_nm": 8.6, "currents_spin_polarisation_towards_the_majority_percent": 39, "largest_size_of_that_polarisation_along_any_direction_percent": 88, "carriers_by_spin": {"majority": {"plasma_energy_eV": 2.8, "states_at_fermi_level_per_eV_per_atom": 0.19, "electron_phonon_coupling_lambda": 0.27, "transport_electron_phonon_coupling": 0.27}, "minority": {"plasma_energy_eV": 1.4, "states_at_fermi_level_per_eV_per_atom": 0.22, "electron_phonon_coupling_lambda": 0.15, "transport_electron_phonon_coupling": 0.15}}}, "ground_state": {"method": "r²SCAN", "program": "dft", "energy_above_hull_meV_per_atom": 48, "magnetic_order": "ferrimagnetic"}, "notes_on_the_results": {"notes": ["The values aren't for the structure given, but for the one to which it relaxes again in PBEsol, where its volume is 6.6% smaller and its cell's proportions change by 3%. The moments within its atoms' spheres are 47% below the ground state's, and its net moment is 2.35 μB per formula unit, against the ground state's 2.30.", "The current is shared between the spins by Ziman's formula, as if only phonons scattered, and no collision flipped a spin. Its polarisation is then +39% in the mean over directions, and runs from +6% to +88% with the direction.", "Any mean free path isn't scaled to the converged plasma energies, and its convergence wasn't checked. With an eighth of the points on the mesh for the Fermi surface, the resistivity differs by up to 6%. For any spin that carries much of the current, the full mesh's density of states is within 3% of the converged one. The phonons' own mesh wasn't refined. At q = (0.5, 0, 0.5) in the reciprocal axes of the cell that is given, where a distortion would double the primitive cell, the phonons are merely interpolated, so an instability there could be missed."]}, "run_times": {"this_property": ["PBEsol single point, 2 runs (5 atoms, spin-polarised): 7 s (128 k-points) and 24 s (1,125 k-points) on 4 vCPUs (Intel Xeon).", "PBEsol relaxation (5 atoms, 512 k-points, spin-polarised, 6 steps): 28 s on 4 vCPUs (Intel Xeon).", "PBEsol DFPT electron–phonon coupling with its ground state and Boltzmann resistivity (5 atoms, 432 k-points, 16-point q-mesh, 8,192-point fine k- and q-mesh, spin-polarised): 11 min on 60 vCPUs (Intel Xeon).", "Together these used 11 vCPU-hours."]}}